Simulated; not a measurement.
{"formula": "Rh4CuGa3", "space_group": "Pmmm", "property": "orbital make-up of the electronic states", "method": {"name": "r²SCAN, with Löwdin's projections of the states", "program": "our DFT code", "known_error": "In our tests on 61 crystals, our DFT code and VASP agreed within 0.05 eV on a centre and 1 point on a share nine times in ten, but another choice of orbitals often changes a share by 10 to 60% of itself, and typically moves a centre by 0.1 eV, or by 0.3 for an early metal's d and 0.7 for a metal's p."}, "notes": ["Our DFT code projects the states on free atoms' orbitals, made orthogonal by Löwdin's method, and our own script averages over energy, so counts and shares are approximate.", "A shell's centre is the mean energy of the middle 80% of its filled states, over all its element's atoms, and its marks are the means around their 10% and 90% points. Its count includes its share of the bonds, so a formally empty shell has one too.", "Energies are from the Fermi level, and states are counted down to −12 eV, or −17 for Ga 4s and Ga 4p. A shell may have gaps between its marks, so its centre is a mean and needn't be a level. Weight in a distant band can pull a mark far out, and the centre too.", "Densities of states are of both spins, and are converged to about 5%, except beside narrow peaks and in dips. Those at the Fermi level are averaged over about 0.1 eV, so beside a steep edge they take in its tail.", "The rest of the states lies in shells that aren't named, such as most elements' outer s, or in no orbital, as between the atoms. Most metals' empty p shells aren't projected on, so their neighbours' counts and shares take in part of that weight."], "values": {"filled_shells": {"Rh 4d": {"electrons_per_atom": 8.4, "centre_eV": -2.65, "lower_mark_eV": -5.1, "upper_mark_eV": -0.9}, "Cu 3d": {"electrons_per_atom": 9.7, "centre_eV": -2.4, "lower_mark_eV": -4.0, "upper_mark_eV": -1.0}, "Ga 4s": {"electrons_per_atom": 1.0, "centre_eV": -7.72, "lower_mark_eV": -9.7, "upper_mark_eV": -4.0}, "Ga 4p": {"electrons_per_atom": 2.1, "centre_eV": -4.35, "lower_mark_eV": -8.0, "upper_mark_eV": -1.5}}, "states_at_the_fermi_level_per_eV_per_atom": 0.42, "mean_states_per_eV_per_atom_in_ranges_from_the_fermi_level": {"−1.5 to 0 eV": 0.94, "−0.3 to 0 eV": 0.51, "0 to 0.3 eV": 0.29, "0 to 1.5 eV": 0.34}, "shares_at_the_fermi_level_percent": {"Rh 4d": 73, "Cu 3d": 14, "Ga 4p": 8, "Ga 4s": 1, "the rest": 4}, "states_at_the_fermi_level_per_eV_per_atom_of_its_element": {"Rh 4d": 0.62, "Cu 3d": 0.48, "Ga 4s": 0.017, "Ga 4p": 0.091}}, "structure": {"cell": {"a": 2.987, "b": 4.218, "c": 8.434}, "sites": [["Rh", "1a", 0, 0, 0], ["Rh", "1c", 0, 0, 0.5], ["Rh", "2r", 0, 0.5, 0.2561], ["Cu", "1f", 0.5, 0.5, 0], ["Ga", "1h", 0.5, 0.5, 0.5], ["Ga", "2s", 0.5, 0, 0.2416]], "relaxed_in": "r²SCAN", "starting_structure": "a calculated one from the Alexandria database"}, "ground_state": {"method": "r²SCAN", "program": "our DFT code", "energy_above_hull_meV_per_atom": 24, "magnetic_order": "none"}, "notes_on_the_results": {"notes": ["Within 1.5 eV of the Fermi level the density of states, per eV and atom and averaged over about 0.1 eV, is highest (2.01) at the lower end of that range. Within 1.5 eV of the Fermi level it is lowest (0.18) at +0.45 eV.", "The remaining notes are on the crystal's structure and ground state.", "The crystal lies 24 meV per atom above another structure of this formula, one built by analogy with a form of ErRh₄Ga₃, in space group R-3m."]}, "run_times": {"this_property": ["Our DFT code, r²SCAN single point with density of states (8 atoms, 540 k-points, 2,816-point k-mesh for the density of states): 24 s on 16 vCPUs (AMD EPYC)."]}}